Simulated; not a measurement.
{"formula": "Ba2ScGaO5", "space_group": "Imma", "property": "surface energy and band edges", "of": {"face": "(1 2 1)", "terminations": ["O, with 2 Ba at 0.15 Å beneath it as cut", "Sc2O3, with O at 0.82 Å beneath it as cut"]}, "method": {"name": "r²SCAN on a slab, with HSE06 for the band edges that are marked so", "program": "dft", "known_error": "In our tests on ten faces, ionisation energies were on average 0.4 eV off in HSE06 and 0.8 in r²SCAN, and up to 1.1 and 1.7 too low (MgO), and seven faces' affinities 0.3 and 0.4 eV off on average, and up to 0.9 and 1.2; the surface energy is untested."}, "notes": ["The band edges are the crystal's own, and leave out the face's states in the gap, which either side may hold.", "The cut breaks 18.9 Ba–O (2.65 to 3.00 Å), 5.4 Sc–O (2.12 to 2.23 Å) and 1.3 Ga–O (1.86 Å) bonds per nm², for the two new faces together.", "The slab's two sides differ, so its energy and stress are their means, and any pair of numbers is in the order of the terminations.", "The slab is bare and stoichiometric. A learned potential (PET-OMat) chose its cut and starting positions, from which r²SCAN relaxed it, with its middle held. A reconstruction may have been missed.", "The remaining notes are on the crystal's structure and ground state.", "The gap in r²SCAN is typically 20 to 30% too narrow, by our tests."], "caution": "Some of these results are doubtful; see the notes after them.", "structure": {"cell": {"a": 5.903, "b": 15.39, "c": 6.053}, "sites": [["Ba", "8h", 0, 0.1185, 0.5038], ["Sc", "4a", 0, 0, 0], ["Ga", "4e", 0, 0.25, 0.0629], ["O", "4c", 0.25, 0.25, 0.25], ["O", "8g", 0.25, 0.0099, 0.25], ["O", "8h", 0, 0.1426, 0.9369]], "relaxed_in": "r²SCAN", "starting_structure": "a guess, made by putting other elements into another crystal's structure, and relaxing or resizing it with learned potentials", "slab": {"atoms": 90, "thickness_A": 18.5, "surface_cell": {"a": 8.45, "b": 8.78, "gamma": 90.7}}}, "values": {"mean_surface_energy_J_per_m2": 1.11, "ionisation_energy_eV": [4.16, 5.26], "electron_affinity_eV": [0.76, 1.86], "ionisation_energy_hse06_eV": [4.84, 5.9], "electron_affinity_hse06_eV": [0.41, 1.48], "filled_surface_states_above_valence_top_eV": 0.22, "empty_surface_states_below_conduction_bottom_eV": 0.38, "mean_tensile_surface_stress_averaged_over_directions_N_per_m": 0.6, "outer_atoms_move_out_from_slab_middle_A": [{"O": -0.49}, {"O": {"least": -0.12, "greatest": 0.07}, "Sc": -0.25}]}, "ground_state": {"method": "r²SCAN", "program": "dft", "energy_above_hull_meV_per_atom": 11, "magnetic_order": "none"}, "notes_on_the_results": {"notes": ["Relaxing moves O atoms by up to 1.6 Å, so the values are of a face that has rearranged, and may no longer end as it was cut.", "The lowest of the face's empty states lies only 1.14 eV under the lower of the two vacuum levels. If it's on that side, it may reach well outside the face.", "The remaining notes are on the crystal's structure and ground state.", "The crystal lies 11 meV per atom above another structure of this formula, one from our own calculations in space group Cmcm."]}, "run_times": {"this_property": ["The learned potential PET-OMat, first guess at the structure, which DFT may not use (18 atoms): 11 s on 4 vCPUs (Intel Xeon).", "The learned potential PET-OMat, screening and relaxations of candidate slabs, 4 runs (at most 128 atoms): from 86 s (1 face) to 8.4 min (13 faces) on 16 vCPUs, summing to 15 min.", "r²SCAN single point, 16 runs: from 9 s (36 atoms, 30 k-points) to 3.5 min (90 atoms, 49 k-points, cell with vacuum) on 16 vCPUs, summing to 15 min.", "r²SCAN single point, 3 runs (18 atoms): from 13 s (63 k-points) to 22 s (4×4×4 k-mesh) on 4 vCPUs, summing to 50 s.", "r²SCAN relaxation in a fixed cell, 4 runs (4 k-points, cell with vacuum): from 32 s (54 atoms, 7 steps) to 72 s (108 atoms, 7 steps) on 16 vCPUs, summing to 3.3 min.", "r²SCAN single point with band energies, 2 runs (cell with vacuum): 2.5 min (90 atoms, 9 k-points, bands at 20 k-points) and 2.6 min (108 atoms, 6 k-points, bands at 17 k-points) on 16 vCPUs.", "r²SCAN single point with band energies, 2 runs (18 atoms, 32 k-points, bands at 1 k-point): 8 to 17 s each on 4 vCPUs.", "HSE06 single point, 3 runs: from 15 s (18 atoms, 32 k-points) to 2.3 min (72 atoms, 4 k-points, cell with vacuum) on 16 vCPUs (AMD EPYC), summing to 3.6 min.", "Together these used 11 vCPU-hours.", "These runs were for 5 cuts of its faces together."]}}